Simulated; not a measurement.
{"formula": "Y3Au3Bi4", "space_group": "I-43d", "property": "relaxed structure and formation energy", "method": {"name": "r²SCAN+rVV10", "program": "dft"}, "notes": ["A learned potential took the relaxation's first steps, and DFT finished it. No distortion of lower symmetry was looked for, except any that an order of spins or orbitals brings, so the crystal may be unstable against one.", "The values with spin–orbit coupling rest on a further run, with no atom moved. All the others leave it out. In our tests on four compounds of Pb, formation energies lay 0.12 eV per atom below measured enthalpies on average without the coupling, and 0.03 below with it.", "The hull is built from a list of measured and predicted phases of these elements, in the same method. Most of those were relaxed by a learned potential and then loosely by DFT, which in a few left the potential's cell as it was.", "In our tests the cohesive energies of 22 transition metals missed by 0.4 eV per atom on average, and a compound carries its elements' errors in proportion.", "Without spin–orbit coupling, which lowers free atoms of Tl, Pb, Bi and Po, the cohesive energy is too high.", "The formation energy is relative to hcp Y (ferromagnetic in r²SCAN+rVV10, unlike the real metal; the moments lower that metal by about 40 meV per Y atom), fcc Au and rhombohedral Bi.", "Our list of phases has no other structure of this formula, so none was compared.", "Without spin–orbit coupling, the gap in r²SCAN+rVV10 of a compound of Pb, Bi or Po can be far wider than the real one, as it is in PbTe and Bi₂Te₃.", "With spin–orbit coupling a gap in r²SCAN+rVV10 is usually too narrow, so it needn't be nearer the real one than the gap without."], "caution": "Some of these results are doubtful; see the notes after them.", "values": {"formation_energy_eV_per_atom": -0.765, "energy_above_hull_meV_per_atom": 0, "cohesive_energy_eV_per_atom": 4.23, "band_gap_eV": 0.58, "gap_is_direct": false, "least_direct_gap_eV": 0.72, "density_g_per_cm3": 11.05, "volume_Å3_per_atom": 25.46, "magnetic_order": "none", "formation_energy_with_spin_orbit_eV_per_atom": -0.741, "band_gap_with_spin_orbit_eV": 0.4, "least_direct_gap_with_spin_orbit_eV": 0.52, "dimensions_of_bonding": 3, "is_polar": false, "nearest_neighbours_Å": {"Au–Bi": 2.85, "Y–Au": 3.08}, "neighbours": {"Y": "4 Au at 3.08 Å and 8 Bi (4 at 3.41 and 4 at 3.56 Å)", "Au": "4 Bi at 2.85 Å and 4 Y at 3.08 Å", "Bi": "3 Au at 2.85 Å and 6 Y (3 at 3.41 and 3 at 3.56 Å)"}, "shortest_distances_of_other_pairs_Å": {"Bi–Bi": 3.69}, "lowest_mixture_of_other_formulas": [{"formula": "YAu3", "space_group": "Pmmn", "share_of_atoms": 0.4, "formation_energy_eV_per_atom": -0.751, "structure_is_from": "the Materials Project"}, {"formula": "YBi", "space_group": "Fm-3m", "share_of_atoms": 0.4, "formation_energy_eV_per_atom": -1.141, "structure_is_from": "the Materials Project"}, {"formula": "Bi", "share_of_atoms": 0.2}], "energy_above_that_mixture_meV_per_atom": -8}, "structure": {"cell": {"a": 10.061}, "sites": [["Y", "12a", 0.375, 0, 0.25], ["Au", "12b", 0.875, 0, 0.25], ["Bi", "16c", 0.0904, 0.0904, 0.0904]], "relaxed_in": "r²SCAN+rVV10", "before_relaxation": {"source": "a calculated one from the Alexandria database", "space_group": "I-43d", "cell": {"a": 10.186}, "sites": [["Y", "12a", 0.375, 0, 0.25], ["Au", "12b", 0.875, 0, 0.25], ["Bi", "16c", 0.0919, 0.0919, 0.0919]]}}, "notes_on_the_results": {"notes": ["With a gap as narrow as this crystal's, r²SCAN+rVV10 can put the wrong valley lowest, as it does in Ge.", "The relaxed crystal is itself among the listed phases, one built by analogy with a form of Sm₃Au₃Bi₄.", "No moments survive from a start with parallel spins.", "The band gap is indirect, from a point near k = (0.28, 0.28, 0) to a point near k = (0.59, 0, 0). At their nearest, the two edges' k-points lie 0.26 Å⁻¹ apart. The least direct gap lies at a point near k = (0.56, 0, 0). Here k is in the reciprocal axes of the conventional cell.", "Spin–orbit coupling changes the gap by at most a third, and on average narrows the direct gaps by under a third of the least one, so the bands are taken not to be inverted by it. Its band edges weren't searched for again with spin–orbit coupling, so its gap with that may be too wide."], "on_the_method": {"known_error": "On compounds with a large volume per atom in our tests, it missed measured formation enthalpies by 0.06 eV per atom and volumes by 1.7% on average. Its competing phases and elements may have used any of our builds. Put on one zero, their energies agreed within 0.13 meV per atom in nine of ten, but about one magnetic run in fifty ended in another state."}}, "run_times": {"relaxation_and_ground_state": ["The learned potential PET-MAD, first guess at the structure, which DFT may not use (20 atoms): 11 s on 4 vCPUs (AMD EPYC).", "r²SCAN+rVV10 single point, 4 runs (20 atoms): from 18 s (3×3×3 k-mesh) to 37 s (3×3×3 k-mesh, spin-polarised) on 4 vCPUs (AMD EPYC), summing to 2.0 min.", "r²SCAN+rVV10 relaxation (20 atoms, 32 k-points, 5 steps): 13 s on 16 vCPUs (AMD EPYC).", "r²SCAN+rVV10 single point with band energies, 3 runs (20 atoms, 4×4×4 k-mesh): from 14 s (bands at 20 k-points) to 18 s (bands at 19 k-points) on 16 vCPUs (AMD EPYC), summing to 49 s.", "r²SCAN+rVV10+SOC single point with band energies (20 atoms, 3×3×3 k-mesh, bands at 11 k-points): 35 s on 16 vCPUs (AMD EPYC).", "Together these used 35 vCPU-minutes."]}}